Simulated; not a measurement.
{"formula": "BiB3O6", "space_group": "C2", "property": "relaxed structure and ground state", "method": {"name": "PBEsol", "program": "dft", "in_general": "The crystal is relaxed with density functional theory in a plane-wave PAW code, using PBEsol, a GGA functional, with spin. DFT starts from a learned potential's guess (PET-MAD or PET-OMat) where that lies near the starting structure, and from the starting structure too where the guess goes far. A few collinear magnetic orders are tried wherever a moment survives, and the relaxation keeps the starting symmetry unless such an order lowers it. All this is at 0 K, for perfectly ordered crystals, without zero-point energy, spin–orbit coupling, a Hubbard U or long-range dispersion forces.", "caveats": ["Spin–orbit coupling, which is left out, may narrow this gap. In our tests on 266 insulators with bismuth, pooled over methods from PBE and r²SCAN to hybrids and G₀W₀, it took 0.45 eV off the gap in the median, and up to 1.7."]}, "values": {"volume_Å3_per_atom": 11.65, "density_g_per_cm3": 4.81, "formation_energy_eV_per_atom": -2.202, "band_gap_eV": 3.9, "least_direct_gap_eV": 4.34, "magnetic_order": "none"}, "structure": {"cell": {"a": 6.98, "b": 5.264, "c": 6.572, "beta": 105.23}, "sites": [["Bi", "2a", 0, 0, 0], ["B", "2b", 0, 0.734, 0.5], ["B", "4c", 0.2504, 0.5731, 0.3053], ["O", "4c", 0.0923, 0.902, 0.6832], ["O", "4c", 0.1521, 0.5739, 0.4556], ["O", "4c", 0.213, 0.7113, 0.1219]], "relaxed_in": "PBEsol", "starting_structure": "a measured one from the Crystallography Open Database", "before_relaxation": {"space_group": "C2", "cell": {"a": 7.116, "b": 4.993, "c": 6.508, "beta": 105.62}, "sites": [["Bi", "2a", 0, 0, 0], ["B", "2b", 0, 0.709, 0.5], ["B", "4c", 0.248, 0.556, 0.306], ["O", "4c", 0.092, 0.885, 0.684], ["O", "4c", 0.146, 0.541, 0.451], ["O", "4c", 0.208, 0.706, 0.124]]}}, "measured": ["Measured at an unlisted temperature: a = 7.116 Å, b = 4.993 Å, c = 6.508 Å and β = 105.62° (Acta Crystallographica C 40, 343, 1984; COD 2018871). The relaxed volume is 4.6% larger. In the measured cell, the relaxed fractional coordinates put every atom within 0.10 Å of its measured place."], "notes_on_the_results": {"notes": ["Relaxed BiB₃O₆: space group C2, 10 atoms in the primitive cell, 11.65 Å³ per atom, 4.81 g/cm³", "Neighbours: Bi has 6 O (2 at 2.13, 2 at 2.39 and 2 at 2.60 Å, the nearest two 89° apart). B1 has 4 O (2 at 1.44 and 2 at 1.50 Å). B2 has 3 O (1 at 1.34, 1 at 1.37 and 1 at 1.41 Å). O1 has 2 B at 1.41 and 1.50 Å (126° apart) and 1 Bi at 2.39 Å. O2 has 2 B at 1.34 and 1.44 Å (134° apart). O3 has 1 B at 1.37 Å and 2 Bi at 2.13 and 2.60 Å.", "Formation energy: −2.202 eV per atom, from rhombohedral Bi (space group R-3m), α-rhombohedral B (space group R-3m) and O₂ molecules.", "Magnetism: no moments survive from a start with parallel spins.", "Band gap (PBEsol): 3.90 eV, indirect, from a point near k = (0.95, 0, −0.32) to the zone-boundary point k = (0, 0, 0.5). The least direct gap is 4.34 eV, at the zone-boundary point k = (1, 0, 0). Spin–orbit coupling, which is left out, may narrow this gap. In our tests on 266 insulators with bismuth, pooled over methods from PBE and r²SCAN to hybrids and G₀W₀, it took 0.45 eV off the gap in the median, and up to 1.7. Here k is in the reciprocal axes of the conventional cell."]}, "run_times": {"this_calculation": ["PBEsol single point, 2 runs (10 atoms): 8 s (360 k-points) and 10 s (96 k-points, spin-polarised) on 4 vCPUs (AMD EPYC).", "PBEsol relaxation (10 atoms, 96 k-points, 15 steps): 47 s on 4 vCPUs (AMD EPYC).", "PBEsol single point with band energies, 3 runs (10 atoms, 96 k-points): from 5 s (bands at 37 k-points) to 24 s (bands at 163 k-points) on 4 vCPUs, summing to 36 s.", "Together these used 6.7 vCPU-minutes."]}}